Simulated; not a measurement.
{"formula": "C20H28N2O10", "space_group": "P-1", "property": "refractive index and optical absorption", "method": {"name": "r²SCAN+rVV10 by independent particles, moved to HSE06's gap, without excitons, local fields, phonons or spin–orbit coupling", "program": "dft", "known_error": "In our tests on three crystals of molecules or rare-gas atoms the refractive index was 6 to 9% too high, partly because their relaxed cells are denser than the measured ones."}, "notes": ["Local fields, which are strong in a molecule or a molecular ion, would lower the index most along its bonds, and can halve the birefringence, though they hardly changed a carbonate's.", "The onsets rest on HSE06's gap, which is too narrow in such crystals, and leave out excitons, which lower a real edge and so take back much of that error, or reverse it. In our two tests, that gap lay 0.3 and 0.4 eV above the measured edge of absorption.", "Coordinates of k are in the reciprocal axes of the conventional cell.", "The remaining notes are on the crystal's structure and ground state.", "In a crystal of molecules, the gap in r²SCAN+rVV10 was typically 35 to 45% narrower than by G₀W₀ in our tests."], "values": {"refractive_index_at_long_wavelengths": 1.72, "electronic_permittivity": 2.95, "refractive_index_at_589_nm": 1.76, "refractive_index_at_589_nm_by_polarisation": {"at 49° from b": 1.5, "at 25° from a": 1.82, "at 22° from c": 1.92}, "birefringence_at_long_wavelengths": 0.364, "birefringence_at_589_nm": 0.418, "abbe_number": 23, "onset_of_direct_absorption_at_1_per_μm_eV": 4.58, "onset_above_band_gap_eV": 0.12, "onset_of_direct_absorption_at_10_per_μm_eV": 4.58, "direct_absorption_at_589_nm_per_μm": 0, "efficiency_of_an_ideal_solar_cell_0.5_μm_thick_by_direct_absorption_percent": 0.0}, "structure": {"cell": {"a": 5.193, "b": 9.463, "c": 11.692, "alpha": 115.98, "beta": 93.26, "gamma": 99.71}, "sites": [["C", "2i", 0.0537, 0.1247, 0.2887], ["C", "2i", 0.0537, 0.9918, 0.5582], ["C", "2i", 0.0672, 0.7939, 0.0094], ["C", "2i", 0.0826, 0.7357, 0.107], ["C", "2i", 0.0975, 0.6029, 0.2782], ["C", "2i", 0.1352, 0.4337, 0.8052], ["C", "2i", 0.1403, 0.3671, 0.8893], ["C", "2i", 0.143, 0.1212, 0.4118], ["C", "2i", 0.3129, 0.7742, 0.1925], ["C", "2i", 0.3193, 0.709, 0.2776], ["H", "2i", 0.063, 0.5173, 0.6349], ["H", "2i", 0.1034, 0.1099, 0.6427], ["H", "2i", 0.1772, 0.2456, 0.4885], ["H", "2i", 0.1869, 0.1874, 0.159], ["H", "2i", 0.2373, 0.9482, 0.542], ["H", "2i", 0.2756, 0.8816, 0.9046], ["H", "2i", 0.3087, 0.5146, 0.8042], ["H", "2i", 0.3175, 0.3966, 0.9559], ["H", "2i", 0.3358, 0.0883, 0.4049], ["H", "2i", 0.3088, 0.5768, 0.5151], ["H", "2i", 0.464, 0.6679, 0.6553], ["H", "2i", 0.4677, 0.831, 1.003], ["H", "2i", 0.4866, 0.8586, 0.1956], ["H", "2i", 0.4957, 0.7383, 0.3446], ["O", "2i", 0.1158, 0.5393, 0.3602], ["O", "2i", 0.1549, 0.2072, 0.0407], ["O", "2i", 0.1756, 0.9199, 0.7637], ["O", "2i", 0.2497, 0.1824, 0.2428], ["O", "2i", 0.3284, 0.5741, 0.5973], ["N", "2i", 0.2898, 0.8445, 0.9742]], "relaxed_in": "r²SCAN+rVV10", "starting_structure": "a measured one from the Crystallography Open Database"}, "ground_state": {"method": "r²SCAN+rVV10", "program": "dft", "energy_above_hull_meV_per_atom": 122, "magnetic_order": "none"}, "notes_on_the_results": {"notes": ["Every transition is moved up by 0.79 eV, which makes the least direct gap 4.58 eV, as in HSE06. The band gap in HSE06 is 4.46 eV, and without phonons nothing is absorbed between the two.", "The transition across r²SCAN+rVV10's least direct gap, at a point near k = (0.16, −0.45, 0.05), is allowed: its Kane energy 2|p|²/m is 1.59 eV, as a mean over polarisations.", "Some polarisation reaches 1 per μm at 4.58 eV, and at 4.69 eV all of them do, a spread of 0.11 eV. The first polarisation lies at 19° from c and the last at 42° from a, 88° apart.", "Up to 12 eV, the mean ε₂, smoothed by 0.1 eV, has peaks of 4.5 at 4.7 eV, 2.5 at 6.2 eV and 1.9 at 8.2 eV.", "The remaining notes are on the crystal's structure and ground state.", "Its volume ends 7% smaller and its cell's b ends 6% shorter than in the measured structure from which it began. The calculation leaves out thermal and zero-point expansion."]}, "run_times": {"this_property": ["HSE06 single point with band energies (60 atoms, 12 k-points, bands at 5 k-points): 33 s on 16 vCPUs (AMD EPYC).", "r²SCAN+rVV10 single point with independent-particle optics (60 atoms, 36 k-points, 18-point k-mesh for the optics, 221 bands, k·p interpolation between the k-points): 47 s on 16 vCPUs (AMD EPYC).", "r²SCAN+rVV10 single point with independent-particle optics (60 atoms, 36 k-points, 1 k-point for the optics, 86 empty bands): 30 s on 16 vCPUs (AMD EPYC).", "Together these used 29 vCPU-minutes."]}}